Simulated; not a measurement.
{"formula": "Ba3SrS", "space_group": "Pm-3m", "property": "plasma frequency and Fermi velocity", "method": {"name": "r²SCAN+rVV10", "program": "The DFT code and BoltzTraP2 26.3.1", "known_error": "In our tests on 28 metals, its plasma frequencies missed the measured ones by 13% in the median and were mostly too high, most of all in the magnets Fe and FeSn, at 1.7 and 2.6 times the measured."}, "notes": ["BoltzTraP2 interpolated the bands from 126 irreducible k-points. The sums over the Fermi surface are at 300 K, without spin–orbit coupling, averaged over magnetic domains. The plasma frequency is Drude's, unscreened. All electrons are taken to have one mean free path λ, which isn't calculated. Correlations that make electrons heavier are left out.", "These are the figures of the magnetic order that is given, and can change much with that order."], "caution": "The crystal's structure or ground state is in some doubt; see the notes after the results.", "values": {"plasma_frequency_eV": 1.78, "rms_fermi_velocity_1e5_m_per_s": 2.33, "resistivity_times_mean_free_path_1e-16_ohm_m2": 38.7}, "structure": {"cell": {"a": 6.341}, "sites": [["Ba", "3c", 0, 0.5, 0.5], ["Sr", "1a", 0, 0, 0], ["S", "1b", 0.5, 0.5, 0.5]], "relaxed_in": "r²SCAN+rVV10", "starting_structure": "a calculated one from the Alexandria database"}, "ground_state": {"method": "r²SCAN+rVV10", "program": "dft", "energy_above_hull_meV_per_atom": null, "magnetic_order": "antiferromagnetic"}, "notes_on_the_results": {"notes": ["On their own k-mesh, these sums have 1.13 states per eV and atom at the Fermi level.", "The remaining notes are on the crystal's structure and ground state.", "The spin density's absolute value adds up to 2.21 μB per formula unit, and the moments within atomic spheres, without their signs, to 0.19. Before it's relaxed, this state lies 11.9 meV per atom below the one without spin. Another pattern of the spins is too close in energy to rank, so the pattern is in doubt, and with it the bands near the Fermi level. DFT often gives a metal weak moments that the real one lacks, so this one's may not be real.", "In its magnetic order, a distortion strains the crystal by up to 0.3%, which is averaged out in the structure that is given.", "The energy above the hull has no value, since the competing phases weren't searched for spins that no one atom holds, which could lower them too. The crystal's state without spin lies at least 105 meV per atom above the hull, by our list of measured and predicted phases in the same method, and perhaps much more."]}, "run_times": {"this_property": ["r²SCAN+rVV10 single point with band energies, 3 runs (10 atoms, 216 k-points, spin-polarised): from 74 s (bands at 26 k-points) to 2.4 min (bands at 126 k-points) on 4 vCPUs (Intel Xeon), summing to 5.1 min.", "r²SCAN+rVV10 single point with band energies, 2 runs (10 atoms, 216 k-points, bands at 320 k-points, spin-polarised): 33 s to 1.9 min each on 16 vCPUs (Intel Xeon).", "BoltzTraP2, band interpolation and Boltzmann transport, 3 runs (10 atoms, 16 bands): from 3 s (26 irreducible k-points) to 5 s (126 irreducible k-points) on 4 vCPUs (AMD EPYC), summing to 11 s.", "Together these used 60 vCPU-minutes."]}}